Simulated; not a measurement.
{"step": "H2* + I* → HI* + H*", "face": "θ-CuAl₂(101)", "about": "Part of a network of reactions for the thermal atomic layer deposition of CuAl2 on itself. The slab was cut from the crystal at rev-vdW-DF2's lattice (a = 6.044, c = 4.870 Å), and is 6.3 Å thick, with its lowest 42% of atoms held and Al and Cu outermost. In rev-vdW-DF2 its surface energy is 20% above that of the lowest face that was tried, (001), at chemical potentials midway between those of the film's equilibria with its two neighbouring solids. In rev-vdW-DF2's tests of this slab with Cl, CO and an adatom, a finer k-mesh than the energies' moved an energy of adsorption by up to 0.03 eV (2.5%), a wider cell (where the site was the same) by 0.01 eV (1.1%), and more held layers by 0.11 eV (10.4%), where the percentages are of those energies' mean size. By rev-vdW-DF2's static energies this ending would take up more Al even at the film's Al-poor limit, so a lone fragment here binds to a face that would probably be partly covered. The film is taken to be this form of the crystal, though it may grow in another, or be amorphous.", "method": "Plane-wave PAW DFT in our DFT code. rev-vdW-DF2 made the structures and vibrations, from starts that learned potentials proposed, and r²SCAN+rVV10, optB88-vdW and RPBE are single points on those structures. optB88-vdW is close kin to rev-vdW-DF2, so their agreement shows little, and RPBE has no dispersion, so it binds large fragments too weakly. A star marks what is adsorbed. Each fragment is alone in its cell on a clean face, where a film that grows is crowded and rough. Energies are electronic, with no zero-point energy unless they say so. The slab is Al48Cu24, with its lowest 30 atoms held, in a cell of 1.41 nm² by 25 Å, with a dipole correction. Its k-mesh is 2×2 shifted for structures and 3×3 shifted for energies, which are extrapolated from a Gaussian smearing of 0.2 eV. Each energy had a search for lower electronic states. rev-vdW-DF2's also tested for a magnet, and the other methods have spin only where it found one. Wavenumbers are with the slab held still, so by the reduced mass the stretch of a bond to one of its atoms is too low, by up to about half where that atom is much the lighter. Reactants and products are each at their lowest found, and apart, from runs that aren't among those timed here. For a metal complex that any cycle doses, a whole silane, H2, O2, O3 and N2O, that is only among the forms in which it lands from the gas. Atoms count as bonded within 1.22 times the sum of their covalent radii plus 0.1 Å, and hollows of different stacking aren't told apart.", "search": "The learned potential PET-MAD began 18 scans and 40 guesses with the bonds half made, and refined the lowest, which it also tried at 24 other places. Another learned potential climbed from 32 copies of the lowest tops. DFT tried 4 of the lowest paths, and a lower one may exist. Moves between sites and conformers are taken to be faster than the step. One calculator jumped between all these structures, which is the likely cause of any warning on its trajectory's energy.", "known_errors": ["Against 15 barriers of small molecules on Ru, Rh, Ir and NiAl, derived from measurements (three are those of functionals that match molecular beams, one of them RPBE), the mean absolute error was 0.41 eV (46% of the mean size) in rev-vdW-DF2, 0.50 (55%) in r²SCAN+rVV10, 0.35 (39%) in optB88-vdW and 0.16 (18%) in RPBE. On average rev-vdW-DF2 put the 7 from the gas 0.56 eV (77%) too low, the 5 splittings on the surface 0.29 eV (31%) too low and the 3 recombinations 0.28 eV (22%) too high. In rev-vdW-DF2, 29 differences between them of over 0.2 eV (0.87 on average) were 58% off, and 86% had the right sign. So rev-vdW-DF2 missed our pass mark (0.2 eV and 25%, with differences under 50% off and 85% right in sign). RPBE met it. Trends between faces are barely tested. No measured case had a halogen, a precursor or a large ligand, or was on Mo or a silicide.", "A random 162 steps were searched again on PET-MAD alone, about three times as hard and from another seed. In rev-vdW-DF2 its top was over 0.1 eV lower (about 14% of a typical barrier) in 24, and that much higher in 11. Only 10 of the lower ones were converged saddles that lead to the products, and those were at most 0.5 eV lower.", "As a test of the program alone, VASP made r²SCAN+rVV10 single points on the same structures for 1099 steps of smaller fragments without spin. Its barriers differed from our DFT code's by a mean 0.004 eV (0.6% of their mean size), and by at most 0.03."], "outcome": "The top is a saddle that was converged on DFT's forces, with a negative curvature along its mode. DFT relaxations from its two sides gave the structures before and after it. Those could stop at 0.05 eV/Å, so either may be a shelf and no true minimum.", "top_above_the_reactants_eV": {"rev-vdW-DF2": 1.29, "r²SCAN+rVV10": 1.32, "optB88-vdW": 1.35, "RPBE": 1.36, "range": "0.07 eV, 5% of their mean size (0.06 eV without RPBE)"}, "reaction_energy_eV": {"rev-vdW-DF2": 1.23, "r²SCAN+rVV10": 1.26, "optB88-vdW": 1.26, "RPBE": 1.26, "range": "0.03 eV, 2% of their mean size (0.03 eV without RPBE)", "signs": "agree"}, "rates": {"about": "By transition-state theory, at kT/h over the highest in free energy of the top and the two sides, with no tunnelling, diffusion or count of equivalent paths. Where two fragments meet, a constant is per site, and is to be multiplied by both coverages. The adsorbate's atoms vibrate harmonically on a rigid slab, with imaginary modes and those under 50 cm⁻¹ raised to that, which understates the entropy of what is loosely bound.", "°C": [200, 300, 400], "forward": {"rev-vdW-DF2_zero_point_change_to_the_top_eV": -0.06, "rev-vdW-DF2_prefactor_over_the_top_at_300_°C_per_s": "1.9e+10", "log10_rate_constant_per_s": {"rev-vdW-DF2": [-2.7, -0.6, 1.0], "r²SCAN+rVV10": [-3.1, -0.9, 0.7], "optB88-vdW": [-3.4, -1.1, 0.5], "RPBE": [-3.5, -1.2, 0.4], "range": [0.8, 0.6, 0.6], "range_without_RPBE": [0.7, 0.5, 0.5]}}, "backward": {"rev-vdW-DF2_zero_point_change_to_the_top_eV": -0.08, "rev-vdW-DF2_prefactor_over_the_top_at_300_°C_per_s": "1.9e+12", "log10_rate_constant_per_s": {"rev-vdW-DF2": [12.5, 12.4, 12.4], "r²SCAN+rVV10": [12.4, 12.4, 12.4], "optB88-vdW": [12.2, 12.2, 12.2], "RPBE": [12.0, 12.1, 12.1], "range": [0.5, 0.3, 0.3], "range_without_RPBE": [0.3, 0.2, 0.2]}}}, "in_rev-vdW-DF2": {"apart": {"H2*": "no bond to the slab", "I*": "I to 1 Al and 1 Cu", "H*": "H to 1 Al and 1 Cu", "HI*": "no bond to the slab"}, "along_the_path": {"before": {"eV_against_the_top_on_the_structures_mesh": -1.27, "parting_H1–H2_Å": 0.75, "forming_H1–I3_Å": 3.86, "bonded": "I to 1 Al and 1 Cu"}, "top": {"eV_against_the_top_on_the_structures_mesh": 0.0, "parting_H1–H2_Å": 1.26, "forming_H1–I3_Å": 1.77, "bonded": "H to 1 Al and 1 Cu; I to 1 Al"}, "after": {"eV_against_the_top_on_the_structures_mesh": -0.04, "parting_H1–H2_Å": 1.86, "forming_H1–I3_Å": 1.66, "bonded": "H to 1 Al and 1 Cu"}}, "at_the_top": {"bonds_to_the_slab_Å": {"H2–Cu(s)": [1.74], "H2–Al(s)": [1.85], "I3–Al(s)": [3.15]}, "own_bonds_Å": {"H1–I3": 1.77}, "bader_charge_e": -0.64, "bader_charges_e": {"H1": 0.07, "H2": -0.51, "I3": -0.2}, "work_function_eV": {"clean": 4.6, "with_it": 4.58}, "d_band_centre_of_the_bonded_atoms_when_clean_eV": -3.3, "largest_move_of_a_slab_atom_Å": 0.12, "wavenumbers_cm-1": "362i 20 50 90 397 500 756 933 1314", "structure_Å": "H1 0.00 0.00 1.70; H2 0.70 0.80 1.03; I3 -1.13 -0.98 2.64; Cu(s) 1.58 0.03 -0.26; Al(s) 0.18 2.17 -0.11; Al(s) -2.74 -1.67 0.02"}}, "run_times": ["a search for a fragment's poses with the learned potential PET-MAD (74 atoms): 130 s on 16 vCPUs (AMD EPYC).", "a search for a step's saddles with the learned potential PET-MAD (75 atoms): 1,520 s on 16 vCPUs (AMD EPYC).", "rev-vdW-DF2 search for a saddle and its ends in our DFT code, with the learned potential PET-MAD choosing the steps, 2 runs (75 atoms): 373 to 615 s each on 16 vCPUs (AMD EPYC, Intel Xeon).", "rev-vdW-DF2 relaxation of a slab in our DFT code (72 atoms): 53 s on 16 vCPUs (Intel Xeon).", "rev-vdW-DF2 single point on a slab in our DFT code, with a search for lower electronic states, 3 runs (72 to 75 atoms): 18 to 295 s each on 16 vCPUs (AMD EPYC, Intel Xeon).", "r²SCAN+rVV10 single point on a slab in our DFT code, with a search for lower electronic states, 2 runs (72 to 75 atoms): 197 to 322 s each on 16 vCPUs (AMD EPYC, Intel Xeon).", "optB88-vdW single point on a slab in our DFT code, with a search for lower electronic states, 2 runs (72 to 75 atoms): 32 to 37 s each on 16 vCPUs (AMD EPYC, Intel Xeon).", "RPBE single point on a slab in our DFT code, with a search for lower electronic states, 2 runs (72 to 75 atoms): 27 to 41 s each on 16 vCPUs (AMD EPYC, Intel Xeon).", "searches for saddles and their ends with a learned potential, and not DFT (75 atoms): 23 s on one shared H100.", "rev-vdW-DF2 force constants of an adsorbate by finite differences in our DFT code (75 atoms): 376 s on 16 vCPUs (Intel Xeon)."]}